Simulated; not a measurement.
{"series": "Wet etching by water, with 6 further water molecules: Si–SiH₃, with H or OH on the centre", "what_changes": "the number of OH groups on the centre", "about": "These values are gathered from the members' own records, and the series may have further members that aren't given here. A pair of members is compared in the methods that have both. The methods disagree on it if two put it in opposite orders, each by more than any stated margin, and it's otherwise too close to tell if one is within that margin. Signs are counted likewise. A percentage is null where the mean size is within the margin. Agreement between methods doesn't show that they're right.", "quantities": [{"quantity": "the free-energy barrier at 25 °C, in kJ/mol, as the largest rise from the separate reactants, their complex or an intermediate", "methods_and_checks": ["Each cluster is a free molecule, whose name gives the bond that breaks after a dash, or as atoms 1 and 2 of its SMILES, and one step's rate isn't a film's etch rate. The functionals' values are def2-TZVPD single points by PySCF 2.15.1, in SMD water unless another continuum is named, on B3LYP-D4's structures, which a learned potential proposed, and with B3LYP-D4's vibrations. Any CCSD(T) is Psi4 1.11's DLPNO, with MP2's correction to the basis limit and ωB97M-V's solvation. The separate reactants are the cluster alone, and the etchant with its waters, each at 1 mol/L but for water, which is pure. Every method's barrier is along the path whose top is the lowest found by ωB97M-V, though it may start from a minimum beside that path, and every method's highest free energy is on that same path, which needn't be the lowest by the other methods. These calculations missed their check against measurements. ωB97M-V's barriers are 13 kJ/mol (17%) off on average for molecules in water, and order 49 of 53 clearly different pairs rightly, but its differences are about as far off as the measured ones are large. Against films' etch rates it's 27 kJ/mol (30%) off for Si, Ge and their compounds, and 44 (54%) too low for metals' oxides. It orders only 24 of 35 clear pairs of films rightly, and wrongly makes nitride faster than silica in dilute HF, and Ge slower than Si in H₂O₂."], "members": [{"member": "SiH₃–SiH₃", "note": "Associative.", "ωB97M-V": 120.1, "PBE0-D3(BJ)": 115.3, "r²SCAN-D4": 113.6, "LC-ωPBE-D3(BJ)": 130.4, "CCSD(T)": 136.1, "ωB97M-V in C-PCM": 128.2}, {"member": "Si(OH)₃–SiH₃", "note": "Associative.", "ωB97M-V": 90.9, "PBE0-D3(BJ)": 83.8, "r²SCAN-D4": 82.0, "LC-ωPBE-D3(BJ)": 100.8, "ωB97M-V in C-PCM": 95.0}], "agreement": {"margin": 4.0, "all methods": {"on_each_member's_sign": {"agree": 2, "disagree": 0}, "on_each_pair's_order": {"agree": 1, "disagree": 0}}, "PBE0-D3(BJ) against ωB97M-V": {"on_each_member's_sign": {"agree": 2, "disagree": 0}, "on_each_pair's_order": {"agree": 1, "disagree": 0}, "mean_difference": -5.95, "mean_absolute_difference_as_percent_of_the_mean_size": 5.6, "mean_absolute_difference_in_changes_between_members_as_percent_of_their_mean_size": 7.9}, "r²SCAN-D4 against ωB97M-V": {"on_each_member's_sign": {"agree": 2, "disagree": 0}, "on_each_pair's_order": {"agree": 1, "disagree": 0}, "mean_difference": -7.7, "mean_absolute_difference_as_percent_of_the_mean_size": 7.3, "mean_absolute_difference_in_changes_between_members_as_percent_of_their_mean_size": 8.2}, "LC-ωPBE-D3(BJ) against ωB97M-V": {"on_each_member's_sign": {"agree": 2, "disagree": 0}, "on_each_pair's_order": {"agree": 1, "disagree": 0}, "mean_difference": 10.1, "mean_absolute_difference_as_percent_of_the_mean_size": 9.6, "mean_absolute_difference_in_changes_between_members_as_percent_of_their_mean_size": 1.4}, "ωB97M-V in C-PCM against ωB97M-V": {"on_each_member's_sign": {"agree": 2, "disagree": 0}, "on_each_pair's_order": {"agree": 1, "disagree": 0}, "mean_difference": 6.1, "mean_absolute_difference_as_percent_of_the_mean_size": 5.8, "mean_absolute_difference_in_changes_between_members_as_percent_of_their_mean_size": 13.7}}}, {"quantity": "the path's highest free energy above the separate reactants at 25 °C, in kJ/mol", "methods_and_checks": ["Each cluster is a free molecule, whose name gives the bond that breaks after a dash, or as atoms 1 and 2 of its SMILES, and one step's rate isn't a film's etch rate. The functionals' values are def2-TZVPD single points by PySCF 2.15.1, in SMD water unless another continuum is named, on B3LYP-D4's structures, which a learned potential proposed, and with B3LYP-D4's vibrations. Any CCSD(T) is Psi4 1.11's DLPNO, with MP2's correction to the basis limit and ωB97M-V's solvation. The separate reactants are the cluster alone, and the etchant with its waters, each at 1 mol/L but for water, which is pure. Every method's barrier is along the path whose top is the lowest found by ωB97M-V, though it may start from a minimum beside that path, and every method's highest free energy is on that same path, which needn't be the lowest by the other methods. These calculations missed their check against measurements. ωB97M-V's barriers are 13 kJ/mol (17%) off on average for molecules in water, and order 49 of 53 clearly different pairs rightly, but its differences are about as far off as the measured ones are large. Against films' etch rates it's 27 kJ/mol (30%) off for Si, Ge and their compounds, and 44 (54%) too low for metals' oxides. It orders only 24 of 35 clear pairs of films rightly, and wrongly makes nitride faster than silica in dilute HF, and Ge slower than Si in H₂O₂."], "members": [{"member": "SiH₃–SiH₃", "ωB97M-V": 120.1, "PBE0-D3(BJ)": 115.3, "r²SCAN-D4": 113.6, "LC-ωPBE-D3(BJ)": 130.4, "CCSD(T)": 136.1, "ωB97M-V in C-PCM": 128.2}, {"member": "Si(OH)₃–SiH₃", "ωB97M-V": 90.9, "PBE0-D3(BJ)": 83.8, "r²SCAN-D4": 82.0, "LC-ωPBE-D3(BJ)": 100.8, "ωB97M-V in C-PCM": 95.0}], "agreement": {"margin": 4.0, "all methods": {"on_each_member's_sign": {"agree": 2, "disagree": 0}, "on_each_pair's_order": {"agree": 1, "disagree": 0}}, "PBE0-D3(BJ) against ωB97M-V": {"on_each_member's_sign": {"agree": 2, "disagree": 0}, "on_each_pair's_order": {"agree": 1, "disagree": 0}, "mean_difference": -5.95, "mean_absolute_difference_as_percent_of_the_mean_size": 5.6, "mean_absolute_difference_in_changes_between_members_as_percent_of_their_mean_size": 7.9}, "r²SCAN-D4 against ωB97M-V": {"on_each_member's_sign": {"agree": 2, "disagree": 0}, "on_each_pair's_order": {"agree": 1, "disagree": 0}, "mean_difference": -7.7, "mean_absolute_difference_as_percent_of_the_mean_size": 7.3, "mean_absolute_difference_in_changes_between_members_as_percent_of_their_mean_size": 8.2}, "LC-ωPBE-D3(BJ) against ωB97M-V": {"on_each_member's_sign": {"agree": 2, "disagree": 0}, "on_each_pair's_order": {"agree": 1, "disagree": 0}, "mean_difference": 10.1, "mean_absolute_difference_as_percent_of_the_mean_size": 9.6, "mean_absolute_difference_in_changes_between_members_as_percent_of_their_mean_size": 1.4}, "ωB97M-V in C-PCM against ωB97M-V": {"on_each_member's_sign": {"agree": 2, "disagree": 0}, "on_each_pair's_order": {"agree": 1, "disagree": 0}, "mean_difference": 6.1, "mean_absolute_difference_as_percent_of_the_mean_size": 5.8, "mean_absolute_difference_in_changes_between_members_as_percent_of_their_mean_size": 13.7}}}, {"quantity": "the free energy of the whole reaction with the neutral reagent, between separate molecules with no explicit water at 25 °C, in kJ/mol", "methods_and_checks": ["Each cluster is a free molecule, whose name gives the bond that breaks after a dash, or as atoms 1 and 2 of its SMILES, and one step's rate isn't a film's etch rate. The functionals' values are def2-TZVPD single points by PySCF 2.15.1, in SMD water unless another continuum is named, on B3LYP-D4's structures, which a learned potential proposed, and with B3LYP-D4's vibrations. Any CCSD(T) is Psi4 1.11's DLPNO, with MP2's correction to the basis limit and ωB97M-V's solvation. The separate reactants are the cluster alone, and the etchant with its waters, each at 1 mol/L but for water, which is pure.", "Against eight measured equilibria, ωB97M-V's net reactions are 28 kJ/mol (109%) too favourable for the four in which HF replaces a borate's OH, and 6 (47%) off on average for the rest."], "members": [{"member": "SiH₃–SiH₃", "ωB97M-V": -83.8, "PBE0-D3(BJ)": -62.8, "r²SCAN-D4": -75.6, "LC-ωPBE-D3(BJ)": -70.0, "CCSD(T)": -78.4, "ωB97M-V in C-PCM": -87.9}, {"member": "Si(OH)₃–SiH₃", "ωB97M-V": -129.6, "PBE0-D3(BJ)": -109.9, "r²SCAN-D4": -124.5, "LC-ωPBE-D3(BJ)": -115.9, "CCSD(T)": -125.7, "ωB97M-V in C-PCM": -133.7}], "agreement": {"margin": 4.0, "all methods": {"on_each_member's_sign": {"agree": 2, "disagree": 0}, "on_each_pair's_order": {"agree": 1, "disagree": 0}}, "PBE0-D3(BJ) against ωB97M-V": {"on_each_member's_sign": {"agree": 2, "disagree": 0}, "on_each_pair's_order": {"agree": 1, "disagree": 0}, "mean_difference": 20.3, "mean_absolute_difference_as_percent_of_the_mean_size": 19.1, "mean_absolute_difference_in_changes_between_members_as_percent_of_their_mean_size": 2.8}, "r²SCAN-D4 against ωB97M-V": {"on_each_member's_sign": {"agree": 2, "disagree": 0}, "on_each_pair's_order": {"agree": 1, "disagree": 0}, "mean_difference": 6.65, "mean_absolute_difference_as_percent_of_the_mean_size": 6.2, "mean_absolute_difference_in_changes_between_members_as_percent_of_their_mean_size": 6.8}, "LC-ωPBE-D3(BJ) against ωB97M-V": {"on_each_member's_sign": {"agree": 2, "disagree": 0}, "on_each_pair's_order": {"agree": 1, "disagree": 0}, "mean_difference": 13.7, "mean_absolute_difference_as_percent_of_the_mean_size": 12.9, "mean_absolute_difference_in_changes_between_members_as_percent_of_their_mean_size": 0.2}, "CCSD(T) against ωB97M-V": {"on_each_member's_sign": {"agree": 2, "disagree": 0}, "on_each_pair's_order": {"agree": 1, "disagree": 0}, "mean_difference": 4.65, "mean_absolute_difference_as_percent_of_the_mean_size": 4.4, "mean_absolute_difference_in_changes_between_members_as_percent_of_their_mean_size": 3.3}, "ωB97M-V in C-PCM against ωB97M-V": {"on_each_member's_sign": {"agree": 2, "disagree": 0}, "on_each_pair's_order": {"agree": 1, "disagree": 0}, "mean_difference": -4.1, "mean_absolute_difference_as_percent_of_the_mean_size": 3.8, "mean_absolute_difference_in_changes_between_members_as_percent_of_their_mean_size": 0.0}}}]}